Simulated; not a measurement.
{"formula": "RhP3", "space_group": "Im-3", "property": "Seebeck coefficient against doping and temperature", "of": {"carriers": "electrons"}, "method": {"name": "Boltzmann equation at a constant relaxation time, on HSE06's bands with spin–orbit coupling, as our own script fitted them to its levels and r²SCAN's", "program": "The DFT code and BoltzTraP2 26.3.1", "known_error": "In our tests on five undoped semimetals at 300 K, it had the wrong sign in two, and missed the measured coefficients by 8 to 79 μV/K, while it gave another, Fe₂VAl, a false gap of about 1 eV. In later tests with the DFT code on ScAs and WSi₂, whose bands overlap by over 1 eV, it had the right signs, and missed their small coefficients by up to 7 μV/K. Our only test on a doped crystal whose bands overlap by over 0.1 eV in r²SCAN was Cu₃SbSe₄, which is really a semiconductor, and there it missed measured coefficients by up to 370 μV/K."}, "notes": ["BoltzTraP2 interpolated the bands from 390 k-points that symmetry leaves distinct, and misses further points near the edges by about 1 meV.", "Each mass is that of one parabolic band with as many electrons and the same conductivity or Seebeck coefficient. Those are of the electrons alone, and count the undoped crystal's own among them.", "While one sign of carrier conducts, the coefficient depends on how the relaxation time changes with energy, and not on its length. The second set of values has scattering in proportion to the density of states, which in doped crystals missed measurements by more, nearly always falling short, and sometimes had the wrong sign. Among undoped semimetals it had the measured sign in CoSi, NbP, NbAs, TaAs and ScAs, but on r²SCAN's bands not in Fe₂VAl.", "Doping only moves the Fermi level in the static crystal's bands, which is crude at 10²¹ per cm³. Phonon drag and polarons are left out, and whether the crystal can be so doped or so heated isn't calculated."], "caution": "Some of these results are doubtful; see the notes after them.", "values": {"net_doping_per_cm3": [1e+18, 1e+19, 1e+20, 1e+21], "seebeck_coefficient_microvolt_per_K": {"300 K": [-20, -36, -112, -73], "600 K": [-4, -14, -96, -126], "900 K": [4, -3, -69, -149]}, "seebeck_coefficient_with_scattering_by_density_of_states_microvolt_per_K": {"300 K": [51, 60, 124, -9], "600 K": [43, 46, 74, 95], "900 K": [44, 46, 62, 112]}, "conductivity_over_relaxation_time_1e18_per_ohm_m_s": {"300 K": [4.3, 4.3, 6.2, 28], "600 K": [6.8, 6.8, 7.6, 28], "900 K": [9.9, 9.8, 10, 29]}, "undoped_seebeck_coefficient_microvolt_per_K": {"300 K": -18, "600 K": -2, "900 K": 4}, "undoped_seebeck_coefficient_with_scattering_by_density_of_states_microvolt_per_K": {"300 K": 50, "600 K": 43, "900 K": 44}, "undoped_conductivity_over_relaxation_time_1e18_per_ohm_m_s": {"300 K": 4.3, "600 K": 6.8, "900 K": 9.9}, "undoped_carriers_of_each_sign_per_cm3": {"300 K": 2e+19, "600 K": 3.7e+19, "900 K": 6e+19}, "fermi_level_above_the_conduction_band_bottom_eV": {"300 K": [-0.05, -0.04, 0.0, 0.11], "600 K": [-0.12, -0.11, -0.05, 0.09], "900 K": [-0.19, -0.18, -0.12, 0.07]}, "conductivity_mass_in_electron_masses": {"300 K": [0.82, 0.82, 0.85, 1.0], "600 K": [0.95, 0.95, 0.96, 1.0], "900 K": [1.0, 1.0, 1.0, 1.0]}, "seebeck_mass_in_electron_masses": {"300 K": [2.8, 2.8, 2.8, 2.7], "600 K": [2.8, 2.8, 2.8, 2.7], "900 K": [2.6, 2.6, 2.6, 2.5]}, "highest_power_factor_over_relaxation_time_1e10_W_per_m_K2_s": {"300 K": 17, "600 K": 45, "900 K": 65}, "doping_at_that_power_factor_per_cm3": {"300 K": 5e+20, "600 K": 1e+21, "900 K": 1e+21}, "seebeck_coefficient_at_that_power_factor_microvolt_per_K": {"300 K": -103, "600 K": -126, "900 K": -149}, "overlap_of_these_bands_eV": 0.15}, "structure": {"cell": {"a": 8.026}, "sites": [["Rh", "8c", 0.25, 0.25, 0.25], ["P", "24g", 0, 0.1396, 0.355]], "relaxed_in": "r²SCAN", "starting_structure": "a calculated one from the Materials Project"}, "ground_state": {"method": "r²SCAN", "program": "dft", "energy_above_hull_meV_per_atom": 0, "magnetic_order": "none"}, "notes_on_the_results": {"notes": ["The bands are r²SCAN's, corrected by a fit to HSE06's own levels at 58 k-points. Near the edges the fit misses a point that is left out of it by about 10 meV, on average.", "The bands have an overlap of 0.15 eV, against an overlap of 0.18 eV in r²SCAN with spin–orbit coupling. A narrow gap or an overlap can change much with the method, and these results with it.", "Within 0.3 eV of their bottom, the conduction bands have minima at a point near k = (0.29, 0, 0.01) (6 valleys), at H (one valley, shared by 2 bands, 0.07 eV higher) and at H (one valley, 0.16 eV higher). Here k is in the reciprocal axes of the conventional cell. Near the conduction band's bottom the fit misses one of HSE06's own levels by 48 meV, so a valley there may be only the fit's, and the electrons' masses and coefficients may be well off. Valleys with a barrier of under 15 meV between them count as one.", "If the real crystal has a gap, even HSE06 may leave it too narrow or closed, since the structure was relaxed without one, which can move the bonds that set it.", "The undoped crystal's own electrons and holes change the coefficient by 10 μV/K or more up to 10²⁰ per cm³ at 300 K, up to 10²¹ at 600 K and up to 10²¹ at 900 K, and the second set's often at heavier doping and lower temperature too. Those values hang on the overlap, and on giving electrons and holes the same relaxation time.", "The undoped values hang on the overlap, and the coefficient above all on the assumption that electrons and holes have the same relaxation time. At 300 and 600 K the two sets disagree even in its sign, so the bands alone don't settle it.", "The highest power factor is sought among the dopings of 10¹⁷ to 10²¹ per cm³ that give the coefficient the carriers' own sign, and leave the Fermi level within 0.5 eV of the overlap. At 600 and 900 K it is still rising at one of those limits.", "The remaining notes are on the crystal's structure and ground state.", "The ground state's bands, in r²SCAN, touch or overlap only slightly, and that functional can close a real gap."]}, "run_times": {"this_property": ["r²SCAN+SOC single point with band energies, 10 runs (16 atoms, 6×6×6 k-mesh): from 11 s (bands at 4 k-points) to 43 s (bands at 99 k-points) on 16 vCPUs (AMD EPYC), summing to 4.3 min.", "Gaussian-process model of a hybrid's correction to the bands, 5 runs: 2 to 3 s each on 4 vCPUs (Intel Xeon), summing to 11 s.", "HSE06+SOC single point with band energies, 5 runs (16 atoms, 3×3×3 k-mesh, light settings): from 9.1 min to 12 min (both of those: bands at 9 k-points) on 16 vCPUs (AMD EPYC), summing to 52 min.", "BoltzTraP2, band interpolation and Boltzmann transport (16 atoms, 9 bands, 390 irreducible k-points): 9 s on 4 vCPUs (Intel Xeon).", "BoltzTraP2, band interpolation and search for valleys (16 atoms, 9 bands, 390 irreducible k-points): 7 s on 4 vCPUs (Intel Xeon).", "Together these used 15 vCPU-hours."]}}